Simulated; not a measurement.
{"formula": "La2Ir3Al", "space_group": "R-3m", "property": "optical response and colour of a metal", "method": {"name": "r²SCAN", "program": "dft", "known_error": "In our tests on 21 metals, its reflectance near 633 nm missed the measured one by 4 percentage points in the median, but by 19 to 28 in copper, TiN and AuAl₂, and in an earlier test by 38 in VN."}, "notes": ["The spectrum is that of independent particles, without local fields or spin–orbit coupling. The free electrons' damping isn't calculated, but taken as 0.1 eV. The transitions between bands are smeared by 0.1 eV, and their lifetimes, which would smooth peaks and dips, are left out.", "A reflectance is a flat surface's at normal incidence, and the colour is that of its mirror reflection in daylight. They and ε are means over polarisations. The film is free-standing and has that mean ε, and the sunlight is AM1.5G. The sphere is far smaller than the wavelength, and a value for a range is a mean over photon energy.", "r²SCAN misplaces the f levels of La, so the transitions from or to them are unreliable.", "The lowest plasmon is taken as the first energy at which ε₁ rises through zero with an ε₂ under 2, or under 5 if that zero is sharp. The strongest peak of energy loss can lie far higher. Over 8 eV ε₁ often grazes zero, so the plasmon can be many eV wide, and another zero could have counted. Its energy hasn't been tested against measurement."], "values": {"unscreened_plasma_energy_of_free_electrons_eV": 3.78, "polarisation_of_plasmon_and_onset": "none, as they are those of the mean ε", "lowest_plasmon_eV": 12.77, "interband_onset_eV": null, "reflectance_percent": {"450 nm": 52, "550 nm": 53, "633 nm": 55, "650 nm": 55}, "permittivity_at_633_nm": {"ε1": 2.4, "ε2": 23}, "interband_ε2": {"0.5 eV": 49, "0.75 eV": 36, "1 eV": 30, "1.25 eV": 27, "1.5 eV": 27, "2 eV": 22, "3 eV": 20, "5 eV": 9.0}, "colour_CIELAB": {"L*": 78, "a*": 1, "b*": 2, "C*": 2}, "sunlight_absorbed_by_an_opaque_piece_percent": 44, "daylight_through_a_10_nm_film_percent": 21, "width_of_hyperbolic_range_eV": 0.0, "absorption_of_a_small_sphere_in_water_um2_per_um3": {"400 to 700 nm": 12, "700 to 1350 nm": 4.6}, "mean_interband_ε2_from_800_to_2500_nm": 32}, "structure": {"cell": {"a": 5.746, "c": 12.072}, "sites": [["La", "6c", 0, 0, 0.3704], ["Ir", "9d", 0.5, 0, 0.5], ["Al", "3a", 0, 0, 0]], "relaxed_in": "r²SCAN", "starting_structure": "a calculated one from the Alexandria database"}, "ground_state": {"method": "r²SCAN", "program": "dft", "energy_above_hull_meV_per_atom": 13, "magnetic_order": "none"}, "notes_on_the_results": {"notes": ["The free electrons' plasma energy is 3.78 eV (3.7 across c and 3.9 along c). The mean ε₁ first rises through zero at 0.93 eV, but with an ε₂ of 33 that is too damped to count as a plasmon. The lowest zero that is sharp, or has little loss, is the plasmon at 12.77 eV.", "The mean ε₂ of the transitions between bands is already over 1 at 0.3 eV, the lowest energy that is looked at, so no onset is given. A clear window, in which it stays under 1 just above the plasmon, is looked for only where the plasmon lies under 5 eV.", "At 633 nm, by axis, ε is −0.50 + 25i across c and 8.2 + 19i along c. Depending on the polarisation, it reflects 58% across c and 49% along c, a contrast of 9 points.", "The absorption of a small sphere of it in water has no strong, clear peak between 0.5 and 5 eV, but rises to 59 μm² per μm³ by 5 eV. The sphere's plasmon needs ε₁ near −3.5 and a small ε₂.", "From 0.85 eV to 1.46 eV, ε₁ is negative for one polarisation and positive for another, and that is the widest of several such stretches. But to count as hyperbolic it has to be larger in size than ε₂ in both, and no such range is 0.05 eV wide. Within that stretch it comes nearest at 1.12 eV, where ε is 10 + 28i across c and −8.7 + 35i along c."]}, "run_times": {"this_property": ["r²SCAN single point with independent-particle optics (6 atoms, 676 k-points, 338-point k-mesh for the optics, 113 bands, k·p interpolation between the k-points): 78 s on 4 vCPUs (AMD EPYC)."]}}